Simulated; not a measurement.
{"property": "hyperfine couplings of a paramagnetic defect, as ESR and ENDOR would see them", "host": "Hf₀.₅Zr₀.₅O₂ in hafnia's polar orthorhombic form, with Hf and Zr in alternate (001) planes", "formula": "HfZrO4", "defect": "Zn on a site of Hf", "symbol": "Zn_Hf", "charge": -1, "spin_S": "1/2", "method": "Every coupling is calculated by DFT, and not measured, in the plane-wave PAW program VASP 6.6.1 (a patched build), with the tensors as in Szász, Hornos, Marsman and Gali (Phys. Rev. B 88, 075202). Each is under its method's name: the screened hybrid HSE06; DD-PBE0, an unscreened hybrid with a share of 1/ε∞ = 0.205 of exact exchange (with ε∞ from r²SCAN in our DFT code); the meta-GGA r²SCAN; or the GGA PBEsol. With less exact exchange a trapped carrier tends to spread further. The cell has 144 sites, on r²SCAN's lattice from our DFT code, with the Γ point alone, a cutoff of 400 eV and the PAW files Hf_sv, O, Zn_GW and Zr_sv_GW. The starting structure and the spin came from an earlier search over sites, shapes and spins, in r²SCAN and HSE06 in our DFT code. HSE06 relaxed it at that spin, aiming at forces under 0.05 eV/Å. Each method was then made self-consistent at that one structure and spin, from HSE06's orbitals. The contact term includes VASP's perturbative term for the core's polarisation at O, which VASP finds with a GGA's potential in every method. It leaves out the frozen core's polarisation at Hf, Zn and Zr. No quadrupole coupling is given for Hf, as the field gradient there depends too much on the PAW file or on spin–orbit coupling. The calculation is scalar-relativistic, with no spin–orbit coupling, and so has no g shift and no orbital term. It has no vibrations either. Nuclear spins, moments and abundances are from EasySpin's table, after Stone (IAEA INDC(NDS)-0658 and 0650). For Zn the quadrupole moment is from Stone's later table (INDC(NDS)-0833).", "lab_check": "For nuclei other than transition-metal guests' own, the method passed its check against 73 measured couplings of 45 centres: HSE06's median error in a coupling's size was 7%, with 65 within 30%. DD-PBE0's was 7%, r²SCAN's 10% and PBEsol's 19%. HSE06's median error in 16 measured quadrupole couplings' sizes was 8%, and 58 of 71 centres had the point group of their source's model. Signs weren't checked, and many of the measured values were read from abstracts or from others' tables. Another 8 measured centres have no finished calculation.", "known_error": "In tests in HSE06 on a few centres, the largest coupling of the atom with the most spin changed by up to 7% in a cell twice as large (5 centres, in SiC, AlN, Si₃N₄ and HfO₂), by up to 3% with a higher cutoff and finer grids (9 centres), and by under 1% when relaxed further (10). In the first two of those tests, weaker couplings changed by up to 11% and 6%. All of those were at the Γ point. For five more centres in smaller cells of InGaZnO₄, In₂O₃ and ZnO, three of them at a mean-value point, the higher cutoff and finer grids changed none by over 4%. In narrower gaps the spin reaches further, and the errors are larger: for Se⁺ in Si, in PBEsol, 512 sites on a mesh changed the nearest Si's coupling by about 20%, and a weaker one by over a factor of two. Each PAW file was tested on a few small radicals or free ions, against all-electron X2C in PySCF in the same functional, with the coupling's operator by our own code. Each isotope below has VASP's error in a for the worst test with s-like spin, and for the worst with pure p or d spin, whose a comes from polarisation alone, where there was such a test. Those errors are percentages of the all-electron HSE06 value, and a positive one lies on the side away from zero. With p or d spin, much of r²SCAN's and PBEsol's difference from HSE06 in a is this error in the core's treatment, so b and the atoms' spins compare the functionals more fairly. The field gradients weren't tested in that way. Quadrupole couplings of B, Zn, Ga, Ge and In may be somewhat off. Searching 47 defects again, with three times the random moves, found a state that was over 0.1 eV lower at 5 of their 154 stable charges (3%), all in oxides.", "definitions": "Couplings are for H = S·A·I, with the state's whole spin S, and include the sign of the isotope's magnetic moment. The isotropic part a is the contact term. The axial part b is half of the dipolar principal value of largest size, so an axial tensor has a + 2b along its axis and a − b across it. At g = 2, 28.0 MHz splits a line by 1 mT. Vzz is the electric field gradient's principal value of largest size, and η is |Vxx − Vyy|/|Vzz|. In the methods other than HSE06, b and Vzz are from the principal values whose axes lie nearest to HSE06's. An atom's spin is the net spin, in electrons, of all the space that is nearer to it than to any other atom, so a vacancy's is shared among its neighbours. The parts by angular momentum are those within its PAW sphere, which misses much of a diffuse orbital and can take in some of a neighbour's. Places are in Å from the defect's middle. They and the axes are in the Cartesian frame of the primitive cell below. A small v is a vacancy.", "notes": ["In the search this charge was never the lowest, at any Fermi level in the gap, so it would be seen only out of equilibrium, as after light or irradiation.", "A small a of Zr is rough, and wasn't used in finding the point group. The couplings were calculated with VASP's fine grid doubled. "], "structure_in_HSE06": {"in_words": "One Zn lies on a 7-fold site of Hf, with 7 O at 2.09 to 2.61 Å.", "atoms_as_element_x_y_z_spin": ["Zn 0.00 0.00 0.00 0.00", "O -1.02 1.58 -0.91 0.85", "O -1.50 -0.99 1.07 0.00", "O 0.44 1.03 1.80 0.01", "O 1.62 1.08 -0.93 0.03", "O 1.19 -1.40 1.16 0.00", "O 1.01 -1.42 -1.45 0.00", "O -1.80 -1.10 -1.54 0.01"]}, "spin_on_all_atoms_by_element": {"HSE06": {"Hf": -0.01, "O": 1.03, "Zn": 0.0, "Zr": -0.02}, "DD-PBE0": {"Hf": -0.01, "O": 1.03, "Zn": 0.0, "Zr": -0.02}, "r²SCAN": {"Hf": -0.01, "O": 1.03, "Zn": 0.0, "Zr": -0.02}, "PBEsol": {"Hf": -0.01, "O": 1.02, "Zn": 0.01, "Zr": -0.02}}, "isotopes": {"⁶⁷Zn": {"I": "5/2", "γ/2π_MHz/T": 2.669, "Q_barn": 0.122, "natural_abundance_percent": 4.1, "tests_on_radicals": {"with s-like spin": {"all_electron_a_in_HSE06_MHz": 577, "VASP's_error_percent": {"HSE06": -2, "r²SCAN": -1, "PBEsol": 0}}, "VASP's_error_in_b_in_HSE06_percent": 3}}, "¹⁷O": {"I": "5/2", "γ/2π_MHz/T": -5.774, "Q_barn": -0.0256, "natural_abundance_percent": 0.038, "tests_on_radicals": {"with s-like spin": {"all_electron_a_in_HSE06_MHz": -275, "VASP's_error_percent": {"HSE06": 3, "r²SCAN": 15, "PBEsol": 6}}, "with pure p spin": {"all_electron_a_in_HSE06_MHz": -58.8, "VASP's_error_percent": {"HSE06": 5, "r²SCAN": 69, "PBEsol": 19}}, "VASP's_error_in_b_in_HSE06_percent": 2}}, "¹⁷⁷Hf": {"I": "7/2", "γ/2π_MHz/T": 1.728, "Q_barn": 3.37, "natural_abundance_percent": 18.6, "tests_on_radicals": {"with pure d spin": "none", "with s-like spin": {"all_electron_a_in_HSE06_MHz": 511, "VASP's_error_percent": {"HSE06": 10, "r²SCAN": 10, "PBEsol": 12}}, "VASP's_error_in_b_in_HSE06_percent": -7}}, "⁹¹Zr": {"I": "5/2", "γ/2π_MHz/T": -3.975, "Q_barn": -0.176, "natural_abundance_percent": 11.22, "tests_on_radicals": {"with pure d spin": {"all_electron_a_in_HSE06_MHz": 241, "VASP's_error_percent": {"HSE06": 16, "r²SCAN": 58}}, "with s-like spin": {"all_electron_a_in_HSE06_MHz": -255, "VASP's_error_percent": {"HSE06": -12, "r²SCAN": -9, "PBEsol": -10}}, "VASP's_error_in_b_in_HSE06_percent": 0}}}, "about_the_shells": "No symmetry was imposed on the runs. The approximate point group has those of the crystal's operations that keep the nearby atoms within 0.07 Å (0.2 Å in a flexible network, if its bonds match), and the main spins and their couplings within 15%, in HSE06 or on a mesh if one was run. Spins and tensors are averaged over it, since the supercell and its k-point often have less symmetry than the defect. Where they split like nuclei by more than that, the group found is too low. A shell is the nuclei of one element that lie about as far from the defect's middle and whose principal values match within about 5% of the largest, by symmetry or by chance. Its values are their mean, and its place, neighbours and axis are those of one of them. Only the defect's own atoms, those with the most spin and the most strongly coupled are given, and none that lies nearly as close to the defect's image in the next cell. The values are for one frozen structure, whose spin can be gathered on fewer atoms than ESR finds. A real centre that hops or tunnels between like distortions shows their average, and one on another of the host's sites may differ.", "approximate_point_group": "C1", "shells": [{"nucleus": "⁶⁷Zn", "count": 1, "role": "the defect's own", "place_Å": "0.00 0.00 0.00", "from_the_nearest_atom_with_the_most_spin_Å": 2.09, "neighbours": "6 O at 2.09 to 2.26 Å", "spin_on_each_atom": {"HSE06": -0.003, "DD-PBE0": -0.002, "r²SCAN": 0.0, "PBEsol": 0.007}, "spin_in_its_sphere_in_HSE06": {"s": -0.004, "p": -0.004, "d": 0.004}, "isotropic_a_MHz": {"HSE06": -14.5, "DD-PBE0": -14.7, "r²SCAN": -16.4, "PBEsol": -17.0}, "axial_b_MHz": {"HSE06": 0.58, "DD-PBE0": 0.65, "r²SCAN": 0.94, "PBEsol": 1.64}, "principal_values_in_HSE06_MHz": [-15.5, -14.7, -13.3], "axis_of_b_in_HSE06": "-0.10 0.99 -0.06", "quadrupole_coupling_eQVzz/h_MHz": {"HSE06": -8.13, "DD-PBE0": -8.1, "r²SCAN": -7.84, "PBEsol": -7.46}, "η_in_HSE06": 0.93}, {"nucleus": "¹⁷O", "count": 1, "role": "the one with the most spin in HSE06", "place_Å": "-1.02 1.58 -0.91", "neighbours": "1 Zn at 2.09 Å, 1 Hf at 2.26 Å and 1 Zr at 2.28 Å", "spin_on_each_atom": {"HSE06": 0.852, "DD-PBE0": 0.828, "r²SCAN": 0.763, "PBEsol": 0.592}, "spin_in_its_sphere_in_HSE06": {"s": 0.012, "p": 0.683}, "isotropic_a_MHz": {"HSE06": -49.1, "DD-PBE0": -45.0, "r²SCAN": -93.9, "PBEsol": -24.1}, "core's_part_of_a_in_HSE06_MHz": 108, "axial_b_MHz": {"HSE06": -126, "DD-PBE0": -123, "r²SCAN": -115, "PBEsol": -87.1}, "principal_values_in_HSE06_MHz": [-301, 77.2, 76.6], "axis_of_b_in_HSE06": "0.77 0.52 0.38", "quadrupole_coupling_eQVzz/h_MHz": {"HSE06": -14.1, "DD-PBE0": -13.7, "r²SCAN": -12.4, "PBEsol": -8.81}, "η_in_HSE06": 0.1}, {"nucleus": "¹⁷O", "count": 1, "place_Å": "-3.55 1.05 -0.89", "from_the_nearest_atom_with_the_most_spin_Å": 2.59, "neighbours": "2 Hf at 2.02 to 2.22 Å and 1 Zr at 2.17 Å", "spin_on_each_atom": {"HSE06": 0.072, "DD-PBE0": 0.08, "r²SCAN": 0.095, "PBEsol": 0.115}, "spin_in_its_sphere_in_HSE06": {"s": 0.002, "p": 0.065}, "isotropic_a_MHz": {"HSE06": -14.1, "DD-PBE0": -13.5, "r²SCAN": -18.5, "PBEsol": -9.58}, "core's_part_of_a_in_HSE06_MHz": 10.7, "axial_b_MHz": {"HSE06": -12.7, "DD-PBE0": -13.9, "r²SCAN": -16.1, "PBEsol": -18.1}, "principal_values_in_HSE06_MHz": [-39.5, -1.53, -1.28], "axis_of_b_in_HSE06": "1.00 -0.05 -0.01", "quadrupole_coupling_eQVzz/h_MHz": {"HSE06": 1.85, "DD-PBE0": 1.83, "r²SCAN": 1.76, "PBEsol": 1.69}, "η_in_HSE06": 0.73}, {"nucleus": "¹⁷O", "count": 1, "place_Å": "1.62 1.08 -0.93", "from_the_nearest_atom_with_the_most_spin_Å": 2.68, "neighbours": "1 Hf at 2.00 Å, 1 Zr at 2.09 Å and 1 Zn at 2.16 Å", "spin_on_each_atom": {"HSE06": 0.034, "DD-PBE0": 0.041, "r²SCAN": 0.061, "PBEsol": 0.097}, "spin_in_its_sphere_in_HSE06": {"s": 0.001, "p": 0.031}, "isotropic_a_MHz": {"HSE06": -6.07, "DD-PBE0": -6.18, "r²SCAN": -10.3, "PBEsol": -6.68}, "core's_part_of_a_in_HSE06_MHz": 5.1, "axial_b_MHz": {"HSE06": -6.35, "DD-PBE0": -7.34, "r²SCAN": -10.4, "PBEsol": -15.1}, "principal_values_in_HSE06_MHz": [-18.8, 0.37, 0.18], "axis_of_b_in_HSE06": "0.95 -0.31 0.00", "quadrupole_coupling_eQVzz/h_MHz": {"HSE06": -1.26, "DD-PBE0": -1.25, "r²SCAN": -1.25, "PBEsol": -1.43}, "η_in_HSE06": 0.91}, {"nucleus": "¹⁷⁷Hf", "count": 1, "place_Å": "-2.79 2.75 -0.12", "from_the_nearest_atom_with_the_most_spin_Å": 2.26, "neighbours": "7 O at 2.02 to 2.26 Å", "spin_on_each_atom": {"HSE06": -0.011, "DD-PBE0": -0.011, "r²SCAN": -0.012, "PBEsol": -0.008}, "spin_in_its_sphere_in_HSE06": {"p": -0.001, "d": -0.011}, "isotropic_a_MHz": {"HSE06": -15.2, "DD-PBE0": -14.8, "r²SCAN": -15.0, "PBEsol": -11.4}, "axial_b_MHz": {"HSE06": -0.68, "DD-PBE0": -0.62, "r²SCAN": -0.49, "PBEsol": -0.19}, "principal_values_in_HSE06_MHz": [-16.6, -15.0, -14.1], "axis_of_b_in_HSE06": "0.77 -0.60 -0.23"}, {"nucleus": "¹⁷O", "count": 1, "place_Å": "-2.19 1.72 -3.42", "from_the_nearest_atom_with_the_most_spin_Å": 2.77, "neighbours": "2 Zr at 2.05 to 2.14 Å and 1 Hf at 2.15 Å", "spin_on_each_atom": {"HSE06": 0.022, "DD-PBE0": 0.024, "r²SCAN": 0.027, "PBEsol": 0.03}, "spin_in_its_sphere_in_HSE06": {"s": 0.001, "p": 0.021}, "isotropic_a_MHz": {"HSE06": -5.48, "DD-PBE0": -5.23, "r²SCAN": -6.46, "PBEsol": -4.1}, "core's_part_of_a_in_HSE06_MHz": 3.42, "axial_b_MHz": {"HSE06": -4.36, "DD-PBE0": -4.57, "r²SCAN": -4.99, "PBEsol": -4.96}, "principal_values_in_HSE06_MHz": [-14.2, -1.17, -1.07], "axis_of_b_in_HSE06": "0.38 0.00 0.93", "quadrupole_coupling_eQVzz/h_MHz": {"HSE06": 2.23, "DD-PBE0": 2.2, "r²SCAN": 2.1, "PBEsol": 1.94}, "η_in_HSE06": 0.73}, {"nucleus": "⁹¹Zr", "count": 1, "place_Å": "-0.41 2.73 -2.78", "from_the_nearest_atom_with_the_most_spin_Å": 2.28, "neighbours": "7 O at 2.01 to 2.28 Å", "spin_on_each_atom": {"HSE06": -0.01, "DD-PBE0": -0.01, "r²SCAN": -0.011, "PBEsol": -0.009}, "spin_in_its_sphere_in_HSE06": {"s": -0.002, "d": -0.008}, "isotropic_a_MHz": {"HSE06": 8.91, "DD-PBE0": 8.14, "r²SCAN": 8.08, "PBEsol": 7.18}, "axial_b_MHz": {"HSE06": 0.2, "DD-PBE0": 0.22, "r²SCAN": 0.21, "PBEsol": 0.23}, "principal_values_in_HSE06_MHz": [9.31, 8.86, 8.57], "axis_of_b_in_HSE06": "0.90 0.31 0.30", "quadrupole_coupling_eQVzz/h_MHz": {"HSE06": -36.9, "DD-PBE0": -36.3, "r²SCAN": -34.1, "PBEsol": -31.1}, "η_in_HSE06": 0.47}, {"nucleus": "¹⁷⁷Hf", "count": 1, "place_Å": "-5.37 0.01 -0.16", "from_the_nearest_atom_with_the_most_spin_Å": 4.69, "neighbours": "7 O at 2.03 to 2.27 Å", "spin_on_each_atom": {"HSE06": 0.001, "DD-PBE0": 0.001, "r²SCAN": 0.001, "PBEsol": 0.001}, "isotropic_a_MHz": {"HSE06": 3.19, "DD-PBE0": 3.28, "r²SCAN": 3.23, "PBEsol": 2.41}, "axial_b_MHz": {"HSE06": 0.92, "DD-PBE0": 1.0, "r²SCAN": 1.11, "PBEsol": 1.27}, "principal_values_in_HSE06_MHz": [5.03, 2.3, 2.25], "axis_of_b_in_HSE06": "0.79 0.42 -0.45"}], "agreement_between_methods": {"about": "Each is against HSE06. The overlap is 1 − Σ|s − s′|/Σ(|s| + |s′|) over all atoms, and is 1 where their spins are the same. The counts and the mean are over the shells above that have a principal value of 5 MHz or more in HSE06, and the mean is of the changes' sizes, in the principal value whose axis lies nearest to that of HSE06's largest. DD-PBE0 has nearly HSE06's share of exact exchange in this host, so their agreement is little test.", "DD-PBE0": {"overlap_of_the_atoms'_spins": 0.98, "shells_with_the_same_sign_of_a": "8 of 8", "same_strongest_shell": true, "mean_change_in_the_largest_principal_value_percent": 5}, "r²SCAN": {"overlap_of_the_atoms'_spins": 0.91, "shells_with_the_same_sign_of_a": "8 of 8", "same_strongest_shell": true, "mean_change_in_the_largest_principal_value_percent": 19}, "PBEsol": {"overlap_of_the_atoms'_spins": 0.75, "shells_with_the_same_sign_of_a": "8 of 8", "same_strongest_shell": true, "mean_change_in_the_largest_principal_value_percent": 27}}, "host_crystal": {"space_group": "Pc", "primitive_cell_Å": ["0.0000 5.0511 0.0000", "-0.0077 0.0000 5.0781", "5.2654 0.0000 -0.0080"], "supercell_matrix": [[-2, 1, -1], [1, -2, -1], [-1, -2, 1]], "nearest_image_Å": 12.5}, "run_times": ["a rough start in PBEsol or PBEsol+U, an HSE06 relaxation, and the couplings in HSE06 and then in the three other methods, in VASP (144 atoms): 10,174 s on 16 vCPUs (AMD EPYC)."]}